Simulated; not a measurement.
{"formula": "In", "space_group": "I4/mmm", "property": "a first look at the mean thermal expansion and, from orthorhombic up, each axis's", "method": {"name": "quasi-harmonic phonons in a learned potential, starting from the crystal as relaxed in r²SCAN", "program": "the learned potential PET-OMAD", "settings": {"potential": "PET-OMAD"}, "run_in": "PET-OMAD", "in_general": "The potential, not DFT, relaxes the crystal, whose phonons are calculated with it pulled and pushed. Grüneisen's relation gives the expansion, at the volume of 0 K. A potential's phonons can change erratically with strain. Which axis expands most is often wrong. The potential gives the forces and stresses. Our own scripts relax the crystal and take its compliance and force constants by finite differences, phonopy interpolates those, and the scripts sum over the modes.", "caveats": ["In our test PET-OMAD ranked the axes rightly for only 11 of 22 crystals. It leaves out electrons, spins, defects, melting and other changes of phase, and any anharmonicity beyond the modes' shift with strain."]}, "structure": {"cell": {"a": 3.286, "c": 4.871}, "sites": [["In", "2a", 0, 0, 0]], "relaxed_in": "r²SCAN", "starting_structure": "a measured one from the Crystallography Open Database"}, "values": {"mean_linear_thermal_expansion_at_300_K_by_a_learned_potential_in_10⁻⁶/K": null, "mean_linear_thermal_expansion_from_300_to_1000_K_by_a_learned_potential_in_10⁻⁶/K": null, "mean_Grüneisen_parameter_at_300_K_by_a_learned_potential": null, "thermal_pressure_coefficient_at_300_K_by_a_learned_potential_in_MPa/K": null, "Reuss_bulk_modulus_at_300_K_by_a_learned_potential_in_GPa": null, "heat_capacity_at_constant_pressure_at_300_K_by_a_learned_potential_in_J/(K·mol_of_atoms)": null, "thermal_expansion_along_a_at_300_K_by_a_learned_potential_in_10⁻⁶/K": null, "thermal_expansion_along_b_at_300_K_by_a_learned_potential_in_10⁻⁶/K": null, "thermal_expansion_along_c_at_300_K_by_a_learned_potential_in_10⁻⁶/K": null}, "notes_on_the_results": {"notes": ["Thermal expansion, quasi-harmonic to first order, in the learned potential PET-OMAD, which learned PBEsol. The potential itself relaxed the crystal, to 25.57 Å³ per atom, and every value here is for that structure, which DFT didn't relax. The expansion isn't settled, since some modes change so steeply with strain that the approximation fails by 300 K, as it does near a soft mode or in a very anharmonic crystal. Taken at face value it gives a mean linear coefficient of −104 × 10⁻⁶/K. The numbers that follow may be far off, and aren't counted as results. The phonons are on a dense mesh, with the crystal pulled and pushed a little. The axes are those of its cell in I4/mmm, with a = 3.26 and c = 4.82 Å. The values along them are very unsure: the length of our pulls alone can part two equivalent directions by 10 × 10⁻⁶/K, as it did when hcp Zr was treated as orthorhombic. In our test PET-OMAD ranked the axes rightly for only 11 of 22 crystals. It leaves out electrons, spins, defects, melting and other changes of phase, and any anharmonicity beyond the modes' shift with strain.", "At 300 K the mean linear coefficient is −104 × 10⁻⁶/K: −2090 across c and 3868 along c. That is for the cell about which the crystal was pulled, since its energy at 0 K has no minimum near enough to be trusted."]}, "run_times": {"this_calculation": ["The learned potential PET-OMAD, relaxation (1 atom): 9 s on 4 vCPUs (AMD EPYC).", "The learned potential PET-OMAD, relaxation, and quasi-harmonic phonons in supercells (1-atom unit cell): 18 s on 4 vCPUs (AMD EPYC).", "Together these used 1.8 vCPU-minutes."]}}